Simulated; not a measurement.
{"formula": "RuIn3", "space_group": "P4_2/mnm", "property": "relaxed structure and ground state", "method": {"name": "LAK", "program": "VASP 6.6.1", "in_general": "The crystal is relaxed with density functional theory in VASP, a plane-wave PAW code, using LAK, a meta-GGA functional, with spin. DFT starts from a learned potential's guess (PET-MAD or PET-OMat) where that lies near the starting structure, and from the starting structure too where the guess goes far. A few collinear magnetic orders are tried wherever a moment survives, and the relaxation keeps the starting symmetry unless such an order lowers it. All this is at 0 K, for perfectly ordered crystals, without zero-point energy, spin–orbit coupling, a Hubbard U or long-range dispersion forces. VASP gives the energies, forces and stresses, and our own optimiser moves the atoms and the cell, with the stress corrected for the finite cutoff."}, "values": {"volume_Å3_per_atom": 23.87, "density_g_per_cm3": 7.75, "formation_energy_eV_per_atom": -0.281, "band_gap_eV": 0.63, "least_direct_gap_eV": 0.94, "magnetic_order": "none"}, "structure": {"cell": {"a": 7.156, "c": 7.459}, "sites": [["Ru", "4f", 0.1576, 0.1576, 0], ["In", "4c", 0, 0.5, 0], ["In", "8j", 0.3458, 0.3458, 0.2642]], "relaxed_in": "LAK", "starting_structure": "a calculated one from the Materials Project", "before_relaxation": {"space_group": "P4_2/mnm", "cell": {"a": 7.029, "c": 7.314}, "sites": [["Ru", "4f", 0.1559, 0.1559, 0], ["In", "4c", 0, 0.5, 0], ["In", "8j", 0.3447, 0.3447, 0.2635]]}}, "notes_on_the_results": {"notes": ["Relaxed RuIn₃: space group P4_2/mnm, 16 atoms in the primitive cell, 23.87 Å³ per atom, 7.75 g/cm³", "Neighbours: Ru has 8 In (2 at 2.70, 2 at 2.74 and 4 at 2.84 Å) and 1 Ru at 3.19 Å. In1 has 2 Ru at 2.70 Å (180° apart) and 8 In (4 at 3.23 and 4 at 3.35 Å). In2 has 3 Ru (1 at 2.74 and 2 at 2.84 Å) and 6 In at 3.12 to 3.52 Å.", "Formation energy: −0.281 eV per atom, from hcp Ru (space group P6_3/mmc) and tetragonal In (space group I4/mmm).", "Magnetism: no moments survive from a start with parallel spins.", "Band gap (LAK): 0.63 eV, indirect, from a point near k = (0.44, 0.41, 0.5) to a point near k = (0.01, 0.01, 0.36). The least direct gap is 0.94 eV, at a point near k = (0.39, 0.39, 0). Here k is in the reciprocal axes of the conventional cell."]}, "run_times": {"this_calculation": ["VASP, LAK single point, 3 runs (16 atoms): from 15 min (3×3×3 k-mesh, spin-polarised, light settings) to 22 min (54 k-points) on 4 vCPUs (AMD EPYC), summing to 56 min.", "The learned potential PET-OMat, finite-difference Hessian to precondition DFT's relaxation (16 atoms): 11 s on 4 vCPUs (AMD EPYC).", "VASP, LAK relaxation (16 atoms, 36 k-points, 5 steps): 19 min on 16 vCPUs (AMD EPYC).", "VASP, LAK single point with band energies (16 atoms, 54 k-points, bands at 139 k-points): 27 min on 16 vCPUs (Intel Xeon).", "Together these used 16 vCPU-hours."]}}